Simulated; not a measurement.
{"formula": "CsEuMnO3", "space_group": "Cmcm", "property": "Mössbauer parameters", "of": {"nucleus": "151Eu"}, "method": {"name": "r²SCAN", "program": "dft", "known_error": "In our tests its isomer shifts missed 26 measured ones by 1.3 mm/s on average, of a range of 14."}, "notes": ["The parameters are for atoms at rest. Velocities are for the γ ray of 21.54 keV. They are calculated without the U, on the structure and in the magnetic order that r²SCAN+U gave. The coupling is eQVzz, for the ground level's tabulated quadrupole moment Q of +903 mb (Stone, IAEA, INDC(NDS)-0833, 2021).", "The isomer shift is against EuF₃, from the density at the nucleus by a straight line that is fitted to the measured shifts of 26 sites. It spreads the shifts of Eu(II) about half as widely again as they are measured. For Eu(III) it has held only in oxides and a fluoride. Beside Cl and Br, r²SCAN left that ion partly divalent, and its shift 4 mm/s too low. We haven't compared this nucleus's calculated couplings with measured ones.", "Spin–orbit coupling is left out, which can move the gradients at and beside Eu. In our tests it moved some heavy elements' by next to nothing, and Bi's in Bi₂Se₃ by over half.", "The gradients are those of the magnetic state, whose order, uneven filling of the orbitals or slight distortion can give a site a gradient or an asymmetry that the structure's symmetry forbids.", "The remaining notes are on the crystal's structure and ground state.", "r²SCAN puts Eu's filled 4f levels too high, which narrows the gap of a compound of divalent Eu or closes it, and its volume can be 5% too small. It also binds trivalent Eu too weakly, by about 0.6 eV for each Eu atom beyond its usual error, in our test against measurement.", "Beside the open 4f shell of trivalent Ce, Eu or Yb, the gap in r²SCAN+U usually opens at the 4f levels, and was 4 to 8 times too narrow in our tests on five oxides.", "r²SCAN+U can choose the wrong magnetic order, or give one to a crystal that really has none."], "caution": "The crystal's structure or ground state is in some doubt; see the notes after the results.", "structure": {"cell": {"a": 3.674, "b": 13.323, "c": 9.597}, "sites": [["Cs", "4c", 0, 0.2778, 0.25], ["Eu", "4a", 0, 0, 0], ["Mn", "4c", 0, 0.552, 0.25], ["O", "4c", 0, 0.9749, 0.25], ["O", "8f", 0, 0.3973, 0.5597]], "relaxed_in": "r²SCAN+U (U = 1.7 eV on Mn)", "starting_structure": "a calculated one from the Open Quantum Materials Database"}, "values": {"sites": {"Eu": {"isomer_shift_mm_per_s": -1.8, "quadrupole_coupling_mm_per_s": null}}}, "ground_state": {"method": "r²SCAN+U", "program": "dft", "energy_above_hull_meV_per_atom": 58, "magnetic_order": "antiferromagnetic"}, "notes_on_the_results": {"notes": ["At Eu the calculation gives a quadrupole coupling eQVzz of +23.33 mm/s, from Vzz = +18.6 at 60° to its shortest bond (to O) and η = 0.56, with Vzz in 10²¹ V/m².", "No quadrupole coupling is given as a value, since the f shell isn't half full, and this calculation can't be relied on for which of its orbitals are filled.", "No hyperfine field is given, since in our tests at Eu and Gd its contact part was 3 to 8 times the whole measured field.", "The remaining notes are on the crystal's structure and ground state.", "Its Eu has a moment of about 6 μB, which marks it as trivalent, or nearly so. The real trivalent ion has no moment in its ground state, since its orbital moment, which is left out here, cancels its spin. r²SCAN+U also puts its one empty majority-spin 4f level at or just above the Fermi level, which closes any real gap or makes it far too narrow.", "In its magnetic order, a distortion shifts atoms by up to 0.02 Å, which is averaged out in the structure that is given.", "The electrons with a U may settle in several states, and this is the lowest that a search found in this cell."]}, "run_times": {"this_property": ["r²SCAN single point (24 atoms, 20 k-points, spin-polarised): 2.4 min on 4 vCPUs (Intel Xeon).", "r²SCAN single point (24 atoms, 90 k-points, spin-polarised): 2.3 min on 16 vCPUs (Intel Xeon).", "r²SCAN single point with electric field gradients (24 atoms, 90 k-points, spin-polarised): 1.9 min on 16 vCPUs (Intel Xeon).", "Together these used 76 vCPU-minutes."]}}